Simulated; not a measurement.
{"step": "Al(CH3)Cl2* → AlCl2* + CH3*", "face": "Mo(111)", "about": "Part of a network of reactions for the thermal atomic layer deposition of Mo on itself. The slab was cut from the crystal at rev-vdW-DF2's lattice (a = 3.149 Å), and is 9.7 Å thick, with its lowest 50% of atoms held. In rev-vdW-DF2 its surface energy is 8% above that of the lowest face that was tried, (110). In rev-vdW-DF2's tests of this slab with Cl, CO and an adatom, a finer k-mesh than the energies' moved an energy of adsorption by up to 0.03 eV (1.5%), a wider cell (where the site was the same) by 0.010 eV (0.6%), and more held layers by 0.06 eV (3.7%), where the percentages are of those energies' mean size.", "method": "Plane-wave PAW DFT in our DFT code. rev-vdW-DF2 made the structures and vibrations, from starts that learned potentials proposed, and r²SCAN+rVV10, optB88-vdW and RPBE are single points on those structures. optB88-vdW is close kin to rev-vdW-DF2, so their agreement shows little, and RPBE has no dispersion, so it binds large fragments too weakly. A star marks what is adsorbed. Each fragment is alone in its cell on a clean face, where a film that grows is crowded and rough. Energies are electronic, with no zero-point energy unless they say so. The slab is Mo84, with its lowest 42 atoms held, in a cell of 1.20 nm² by 25 Å, with a dipole correction. Its k-mesh is 2×2 shifted for structures and 3×3 shifted for energies, which are extrapolated from a Gaussian smearing of 0.2 eV. Each energy had a search for lower electronic states. rev-vdW-DF2's also tested for a magnet, and the other methods have spin only where it found one. Wavenumbers are with the slab held still, so by the reduced mass the stretch of a bond to one of its atoms is too low, by up to about half where that atom is much the lighter. Reactants and products are each at their lowest found, and apart, from runs that aren't among those timed here. Free molecules and solids were relaxed in rev-vdW-DF2 too, in cells and meshes of their own, and each method has one cutoff for them and the slab. Atoms count as bonded within 1.22 times the sum of their covalent radii plus 0.1 Å, and hollows of different stacking aren't told apart.", "search": "The learned potential PET-MAD began 18 scans and 40 guesses with the bonds half made, and refined the lowest, which it also tried at 24 other places. Another learned potential climbed from 32 copies of the lowest tops. DFT tried 3 of the lowest paths, and a lower one may exist. Moves between sites and conformers are taken to be faster than the step. One calculator jumped between all these structures, which is the likely cause of any warning on its trajectory's energy.", "known_errors": ["Against 15 barriers of small molecules on Ru, Rh, Ir and NiAl, derived from measurements (three are those of functionals that match molecular beams, one of them RPBE), the mean absolute error was 0.41 eV (46% of the mean size) in rev-vdW-DF2, 0.50 (55%) in r²SCAN+rVV10, 0.35 (39%) in optB88-vdW and 0.16 (18%) in RPBE. On average rev-vdW-DF2 put the 7 from the gas 0.56 eV (77%) too low, the 5 splittings on the surface 0.29 eV (31%) too low and the 3 recombinations 0.28 eV (22%) too high. In rev-vdW-DF2, 29 differences between them of over 0.2 eV (0.87 on average) were 58% off, and 86% had the right sign. So rev-vdW-DF2 missed our pass mark (0.2 eV and 25%, with differences under 50% off and 85% right in sign). RPBE met it. Trends between faces are barely tested. No measured case had a halogen, a precursor or a large ligand, or was on Mo or a silicide.", "In all 26 whole reactions that were checked against tabulated enthalpies (of metal halides, carbonyls and RuO₄), all four methods put the way from the gaseous precursor to the film too far uphill, by a mean 1.6 to 1.9 eV a molecule (47% to 57% of the mean size). Their spread doesn't show this error, and how it's shared among the steps is unknown.", "A random 162 steps were searched again on PET-MAD alone, about three times as hard and from another seed. In rev-vdW-DF2 its top was over 0.1 eV lower (about 14% of a typical barrier) in 24, and that much higher in 11. Only 10 of the lower ones were converged saddles that lead to the products, and those were at most 0.5 eV lower.", "As a test of the program alone, VASP made r²SCAN+rVV10 single points on the same structures for 1099 steps of smaller fragments without spin. Its barriers differed from our DFT code's by a mean 0.004 eV (0.6% of their mean size), and by at most 0.03."], "outcome": "The top is a saddle that was converged on DFT's forces, with a negative curvature along its mode. DFT relaxations from its two sides gave the structures before and after it. Those could stop at 0.05 eV/Å, so either may be a shelf and no true minimum.", "top_above_the_reactants_eV": {"rev-vdW-DF2": 0.55, "r²SCAN+rVV10": 0.58, "optB88-vdW": 0.59, "RPBE": 0.65, "range": "0.10 eV, 17% of their mean size (0.04 eV without RPBE)"}, "top_above_the_free_molecule_eV": {"rev-vdW-DF2": -2.99, "r²SCAN+rVV10": -3.44, "optB88-vdW": -2.83, "RPBE": -1.78, "range": "1.66 eV, 60% of their mean size (0.61 eV without RPBE)", "signs": "agree"}, "reaction_energy_eV": {"rev-vdW-DF2": 0.11, "r²SCAN+rVV10": 0.12, "optB88-vdW": 0.12, "RPBE": 0.14, "range": "0.03 eV, 24% of their mean size (0.01 eV without RPBE)", "signs": "agree"}, "rates": {"about": "By transition-state theory, at kT/h over the highest in free energy of the top and the two sides, with no tunnelling, diffusion or count of equivalent paths. Where two fragments meet, a constant is per site, and is to be multiplied by both coverages. The adsorbate's atoms vibrate harmonically on a rigid slab, with imaginary modes and those under 50 cm⁻¹ raised to that, which understates the entropy of what is loosely bound.", "°C": [200, 300, 400], "forward": {"rev-vdW-DF2_zero_point_change_to_the_top_eV": -0.04, "rev-vdW-DF2_prefactor_over_the_top_at_300_°C_per_s": "2.3e+12", "log10_rate_constant_per_s": {"rev-vdW-DF2": [6.9, 7.8, 8.5], "r²SCAN+rVV10": [6.6, 7.6, 8.3], "optB88-vdW": [6.4, 7.5, 8.2], "RPBE": [5.8, 7.0, 7.8], "range": [1.1, 0.8, 0.7], "range_without_RPBE": [0.5, 0.3, 0.3]}}, "backward": {"rev-vdW-DF2_zero_point_change_to_the_top_eV": -0.01, "rev-vdW-DF2_prefactor_over_the_top_at_300_°C_per_s": "1.9e+12", "log10_rate_constant_per_s": {"rev-vdW-DF2": [7.6, 8.4, 9.0], "r²SCAN+rVV10": [7.5, 8.3, 8.9], "optB88-vdW": [7.3, 8.2, 8.8], "RPBE": [6.9, 7.9, 8.5], "range": [0.7, 0.5, 0.5], "range_without_RPBE": [0.3, 0.2, 0.2]}}, "from_the_gas": {"about": "Of an ideal gas that is trapped at every collision, and then either leaves or takes this step, on 15 sites a nm².", "collisions_per_site_and_s_at_10_Pa": [7600.0, 6900.0, 6400.0], "log10_chance_per_collision": {"rev-vdW-DF2": [0.0, 0.0, 0.0], "r²SCAN+rVV10": [0.0, 0.0, 0.0], "optB88-vdW": [0.0, 0.0, 0.0], "RPBE": [0.0, 0.0, 0.0], "range": [0.0, 0.0, 0.0], "range_without_RPBE": [0.0, 0.0, 0.0]}}}, "in_rev-vdW-DF2": {"apart": {"Al(CH3)Cl2*": "Al to 7 Mo; C to 1 Mo; Cl to 1 Mo (×2)", "AlCl2*": "Al to 7 Mo; Cl to 1 Mo (×2)", "CH3*": "C to 3 Mo"}, "along_the_path": {"before": {"eV_against_the_top_on_the_structures_mesh": -0.55, "parting_Al1–C2_Å": 2.18, "bonded": "Al to 7 Mo; C to 1 Mo; Cl to 1 Mo (×2)"}, "top": {"eV_against_the_top_on_the_structures_mesh": 0.0, "parting_Al1–C2_Å": 2.63, "bonded": "Al to 7 Mo; C to 2 Mo; Cl to 1 Mo (×2)"}, "after": {"eV_against_the_top_on_the_structures_mesh": -0.4, "parting_Al1–C2_Å": 3.38, "bonded": "Al to 7 Mo; C to 3 Mo; H to 1 Mo (×2); Cl to 1 Mo (×2)"}}, "at_the_top": {"bonds_to_the_slab_Å": {"Al1–Mo(s)": [2.6, 2.8, 2.83, 2.84, 3.07, 3.1, 3.11], "C2–Mo(s)": [2.27, 2.54], "Cl6–Mo(s)": [2.53], "Cl7–Mo(s)": [2.47]}, "own_bonds_Å": {"C2–H3": 1.1, "C2–H4": 1.14, "C2–H5": 1.11, "Al1–Cl6": 2.32, "Al1–Cl7": 2.38}, "bader_charge_e": -0.65, "bader_charges_e": {"Al1": 1.37, "C2": -0.55, "H3": 0.03, "H4": -0.05, "H5": 0.03, "Cl6": -0.75, "Cl7": -0.72}, "work_function_eV": {"clean": 4.27, "with_it": 4.39}, "d_band_centre_of_the_bonded_atoms_when_clean_eV": -0.17, "largest_move_of_a_slab_atom_Å": 0.17, "wavenumbers_cm-1": "62i 62 78 119 150 178 183 213 224 302 322 353 371 503 560 1179 1273 1352 2519 2869 2965", "structure_Å": "Al1 0.00 0.00 1.07; C2 -2.49 -0.61 1.69; H3 -1.98 -0.36 2.64; H4 -3.13 0.31 1.52; H5 -3.20 -1.43 1.90; Cl6 1.74 -0.61 2.47; Cl7 -0.56 1.84 2.47; Mo(s) -0.01 -0.01 -1.54; Mo(s) -2.52 0.47 -0.61; Mo(s) 0.82 -2.44 -0.68; Mo(s) 1.67 1.91 -0.71; Mo(s) -0.83 2.54 0.12; Mo(s) 2.61 -0.50 0.10; Mo(s) -1.70 -1.98 0.06"}}, "notes": ["No barrier was sought between the gas and its adsorbed state."], "run_times": ["a search for a fragment's poses with the learned potential PET-MAD (91 atoms): 735 s on 16 vCPUs (Intel Xeon).", "a search for a step's saddles with the learned potential PET-MAD (91 atoms): 1,658 s on 16 vCPUs (Intel Xeon).", "rev-vdW-DF2 search for a saddle and its ends in our DFT code, with the learned potential PET-MAD choosing the steps, 2 runs (91 atoms): 845 to 963 s each on 16 vCPUs (AMD EPYC).", "rev-vdW-DF2 relaxation of a slab in our DFT code (84 atoms): 71 s on 16 vCPUs (Intel Xeon).", "rev-vdW-DF2 single point on a slab in our DFT code, with a search for lower electronic states, 3 runs (84 to 91 atoms): 55 to 929 s each on 16 vCPUs (AMD EPYC, Intel Xeon).", "r²SCAN+rVV10 single point on a slab in our DFT code, with a search for lower electronic states, 2 runs (84 to 91 atoms): 183 to 437 s each on 16 vCPUs (AMD EPYC, Intel Xeon).", "optB88-vdW single point on a slab in our DFT code, with a search for lower electronic states, 2 runs (84 to 91 atoms): 81 to 153 s each on 16 vCPUs (Intel Xeon).", "RPBE single point on a slab in our DFT code, with a search for lower electronic states, 2 runs (84 to 91 atoms): 128 to 168 s each on 16 vCPUs (Intel Xeon).", "searches for saddles and their ends with a learned potential, and not DFT (91 atoms): 27 s on one shared H100.", "rev-vdW-DF2 force constants of an adsorbate by finite differences in our DFT code, 2 runs (91 atoms): 611 to 1,214 s each on 16 vCPUs (AMD EPYC, Intel Xeon)."]}